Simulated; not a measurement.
{"formula": "SrAgGa", "space_group": "P-6m2", "property": "optical response and colour of a metal", "method": {"name": "r²SCAN", "program": "dft", "known_error": "In our tests on 21 metals, its reflectance near 633 nm missed the measured one by 4 percentage points in the median, but by 19 to 28 in copper, TiN and AuAl₂, and in an earlier test by 38 in VN."}, "notes": ["The spectrum is that of independent particles, without local fields or spin–orbit coupling. The free electrons' damping isn't calculated, but taken as 0.1 eV. The transitions between bands are smeared by 0.1 eV, and their lifetimes, which would smooth peaks and dips, are left out.", "A reflectance is a flat surface's at normal incidence, and the colour is that of its mirror reflection in daylight. They and ε are means over polarisations. The film is free-standing and has that mean ε, and the sunlight is AM1.5G. The sphere is far smaller than the wavelength, and a value for a range is a mean over photon energy.", "r²SCAN puts the filled d bands of Ag too high, so any transitions from them begin too low, in a true metal by some tenths of an eV.", "The lowest plasmon is taken as the first energy at which ε₁ rises through zero with an ε₂ under 2, or under 5 if that zero is sharp. The strongest peak of energy loss can lie far higher."], "values": {"unscreened_plasma_energy_of_free_electrons_eV": 5.51, "least_unscreened_plasma_energy_over_polarisations_eV": 5.31, "polarisation_of_plasmon_and_onset": "along c", "lowest_plasmon_eV": 2.03, "interband_onset_eV": null, "width_of_clear_window_above_plasmon_eV": 0.0, "reflectance_percent": {"450 nm": 62, "550 nm": 61, "633 nm": 66, "650 nm": 69}, "permittivity_at_633_nm": {"ε1": -12, "ε2": 7.6}, "interband_ε2": {"0.5 eV": 31, "0.75 eV": 11, "1 eV": 17, "1.25 eV": 30, "1.5 eV": 16, "2 eV": 6.6, "3 eV": 4.5, "5 eV": 4.5}, "plasmonic_quality_−ε1/ε2_at_633_nm": 1.5, "colour_CIELAB": {"L*": 83, "a*": 1, "b*": -1, "C*": 1}, "sunlight_absorbed_by_an_opaque_piece_percent": 30, "daylight_through_a_10_nm_film_percent": 51, "width_of_hyperbolic_range_eV": 0.0, "absorption_of_a_small_sphere_in_water_um2_per_um3": {"400 to 700 nm": 46, "700 to 1350 nm": 7.3}, "mean_interband_ε2_from_800_to_2500_nm": 20}, "structure": {"cell": {"a": 4.631, "c": 4.16}, "sites": [["Sr", "1a", 0, 0, 0], ["Ag", "1d", "1/3", "2/3", 0.5], ["Ga", "1f", "2/3", "1/3", 0.5]], "relaxed_in": "r²SCAN", "starting_structure": "a calculated one from the Alexandria database"}, "ground_state": {"method": "r²SCAN", "program": "dft", "energy_above_hull_meV_per_atom": 59, "magnetic_order": "none"}, "notes_on_the_results": {"notes": ["The free electrons' plasma energy is 5.51 eV (5.6 across c and 5.3 along c). The plasmon is given for light polarised along c, since no other principal axis has a lower one. With the transitions between bands, the lowest plasmon lies at 2.03 eV, where that polarisation's ε₁ rises through zero and ε₂, with the free electrons' part, is 2.4. With such a loss a zero counts only if its width is under a fifth of its energy, and this one's width is 0.27 eV, which depends on the assumed damping. By axis, the lowest plasmons are: 3.36 eV across c and 2.03 eV along c.", "Up to 8 eV, the mean ε₂ of the transitions between bands has local peaks of 30 at 1.2 eV and 5.0 at 4.1 eV. For light polarised along c, the ε₂ of the transitions between bands is already over 1 at 0.3 eV, the lowest energy that is looked at, so no onset is given. It is over 1 at the plasmon, so no clear window, in which it would stay under 1, opens there.", "At 633 nm, by axis, ε is −17 + 10i across c and −1.3 + 2.3i along c. Depending on the polarisation, it reflects 79% across c and 38% along c, a contrast of 42 points by the unrounded values.", "Between 0.5 and 5 eV, a small sphere of it in water absorbs with its most prominent peak at 3.02 eV, where its cross-section for each volume is 144 μm² per μm³ and ε is −3.3 + 1.6i for the polarisation that absorbs most. The sphere's plasmon needs ε₁ near −3.5 and a small ε₂.", "From 6.03 eV to 7.59 eV, ε₁ is negative for one polarisation and positive for another, and that is the widest of several such stretches. But to count as hyperbolic it has to be larger in size than ε₂ in both, and no such range is 0.05 eV wide. Within that stretch it comes nearest at 6.72 eV, where ε is −1.7 + 2.2i across c and 0.94 + 2.8i along c.", "The remaining notes are on the crystal's structure and ground state.", "Another structure of this formula, one from Alexandria in space group C2/m, lies 16 meV per atom below the crystal."]}, "run_times": {"this_property": ["r²SCAN single point with independent-particle optics (3 atoms, 1,100 k-points, 50 bands, k·p interpolation between the k-points): 27 s on 4 vCPUs (AMD EPYC)."]}}